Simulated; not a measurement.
{"material": "amorphous Si₈₉Al₁₁ oxynitride with 82% N", "family": "silicate glasses and oxynitrides", "design": {"base": "Si", "second": "Al", "second_percent": 11, "third": null, "third_percent": 0, "fourth": null, "fourth_percent": 0, "nitrogen": 82}, "nominal_atomic_percent": {"Al": 4.62, "N": 47.54, "O": 10.44, "Si": 37.4}, "method": "The learned potential PET-MAD-S 1.6 cooled 6 melts of about 100 atoms (starting temperature 3900 to 4400 K) at 86 to 97 K/ps, with its pressure corrected to DFT's, to 45% of their starting temperature, and then to 300 K in a few ps. r²SCAN+rVV10 then relaxed each glass's atoms and volume at 0 K. Springs kept the hot anions from pairing. So fast a quench leaves more disorder than a real glass has, and the composition may really crystallise or unmix. VASP then calculated the cells in r²SCAN+rVV10 at one k-point, without spin. A cell counts as relaxed if no force is over 0.15 eV/Å. A learned potential proposes how the ions follow a strain or a field, and directions in which it slides are pinned. That can leave one cell's modulus a fifth too high. The moduli are Voigt's averages, an upper bound. Neighbours are counted within 1.32 times the cation's usual distance to its three nearest anions, and their means are over the cations. The mean bond length averages each kind of bond's median. The formation energy is from the elements' crystals and molecules, whose runs had their own cutoff and k-meshes, with no correction. The electrons' responses are plain r²SCAN's. The spectrum is of independent electrons on a finer mesh, with the empty bands raised by HSE06's shift. Tauc's line is fitted where α is 30,000 to 200,000 per cm, and no gap is given where it ends well below the cells' lowest transitions. The index is at 633 nm, from ε∞ in a finite field, with that spectrum's dispersion.", "check_against_measurements": {"summary": "Against measurements on dense films and bulk glasses of oxides and oxynitrides, this method's mean error, and its root-mean-square error in a change, were: density 1% low and 5% (45 cases); Young's modulus 18% low and 21% (29 cases); index 1% high and 3% (34 cases); dielectric constant κ 3% low and 37% (76 cases); Tauc gap 13% low and 23% (31 cases, and 1 with no value). Over amorphous materials of all sorts, they were 1% high and 2% for 50 bond lengths, and 1% high and 13% for 53 coordination numbers. No formation energy or thermal conductivity was compared.", "properties": {"density": {"bar": "met", "least_change_taken_as_resolved": "12%"}, "Young's modulus": {"bar": "missed, with an error in a change of 21% (23% among films), against a bar of 11% and 64% for predicting no change", "least_change_taken_as_resolved": "26%"}, "refractive index": {"bar": "missed, with an error in a change of 4.1% among films, against a bar of 3.5% and 19% for predicting no change", "least_change_taken_as_resolved": "7%"}, "dielectric constant κ": {"bar": "missed, with an error in a change of 37% (45% among films), against a bar of 15% and 90% for predicting no change", "least_change_taken_as_resolved": "57%"}, "Tauc gap": {"bar": "missed, with an error in a change of 23%, against a bar of 9% and 39% for predicting no change", "least_change_taken_as_resolved": "26%"}, "mean bond length": {"bar": "missed, with an error in a change of 2.7% among films, against a bar of 2% and 22% for predicting no change", "least_change_taken_as_resolved": "4%"}, "mean coordination number": {"bar": "missed, with an error in a change of 13% (15% among films), against a bar of 10% and 69% for predicting no change", "least_change_taken_as_resolved": "17%"}}}, "density_g_per_cm3": {"mean": 3.015, "standard_error": 0.02, "cells": 6}, "youngs_modulus_gpa": {"mean": 231.997, "standard_error": 2.99, "cells": 6}, "refractive_index": {"mean": 1.967, "standard_error": 0.005, "cells": 4}, "static_dielectric_constant": {"mean": 8.768, "standard_error": 0.138, "cells": 4}, "tauc_gap_ev": {"mean": 4.875, "standard_error": 0.076, "cells": 4}, "mean_coordination": {"mean": 4.063, "standard_error": 0.01, "cells": 6}, "mean_bond_length_angstrom": {"mean": 1.746, "standard_error": 0.002, "cells": 6}, "formation_energy_ev_per_atom": {"mean": -1.396, "standard_error": 0.011, "cells": 6}, "reuss_lower_bound_on_youngs_modulus_gpa": 226.09, "neighbours": {"Al": {"N": {"number": 3.679, "median_distance_angstrom": 1.911}, "O": {"number": 0.679, "median_distance_angstrom": 1.784}}, "N": {"Al": {"number": 0.36, "median_distance_angstrom": 1.911}, "Si": {"number": 2.755, "median_distance_angstrom": 1.739}}, "O": {"Al": {"number": 0.302, "median_distance_angstrom": 1.784}, "Si": {"number": 1.873, "median_distance_angstrom": 1.636}}, "Si": {"N": {"number": 3.502, "median_distance_angstrom": 1.739}, "O": {"number": 0.524, "median_distance_angstrom": 1.636}}}, "spectrum": {"note": "Near and below the gap it includes the defect states that so fast a quench leaves.", "photon_energy_ev": [3.9, 4.4, 4.9, 5.4, 5.9, 6.4, 6.9, 7.4, 7.9], "epsilon_2": [0.0, 0.013, 0.082, 0.177, 0.473, 0.916, 1.463, 2.14, 2.716]}, "notes_on_the_results": {"remarks": ["HSE06's highest filled and lowest empty levels at Γ, which may be a defect's, lie 4.62, 4.46, 4.56, 4.36 eV apart in the cells. It puts the six levels on each side of the gap 0.91 eV further apart, on average, than r²SCAN does.", "Tauc's line is fitted to the cells' mean r²SCAN spectrum of independent electrons, raised by that much, where α is 30,000 to 200,000 cm⁻¹. α first reaches 10,000 cm⁻¹ at 5.00 eV and 100,000 cm⁻¹ at 6.25 eV.", "The cells' own indices are 1.955, 1.965, 1.976, 1.973, and those cells' mean density is 3.021 g/cm³."]}, "run_times": ["melt and quench on the learned potential PET-MAD-S 1.6 (with VASP's single points, to correct its pressure), 6 runs (98 to 102 atoms): 3,548 to 6,134 s each on 4 vCPUs (AMD EPYC, Intel Xeon).", "r²SCAN+rVV10 relaxation in VASP, 6 runs (98 to 102 atoms): 244 to 397 s each on 16 vCPUs (AMD EPYC, Intel Xeon).", "r²SCAN response to a field in VASP, 4 runs (98 to 102 atoms): 904 to 1,037 s each on 16 vCPUs (AMD EPYC).", "r²SCAN+rVV10 force constants in VASP, 4 runs (98 to 102 atoms): 376 to 554 s each on 16 vCPUs (AMD EPYC).", "r²SCAN+rVV10 elastic constants in VASP, 6 runs (98 to 102 atoms): 556 to 1,007 s each on 16 vCPUs (AMD EPYC, Intel Xeon).", "HSE06 levels in VASP, 4 runs (98 to 102 atoms): 55 to 173 s each on 16 vCPUs (AMD EPYC, Intel Xeon).", "r²SCAN optical spectrum in VASP, 4 runs (98 to 102 atoms): 317 to 575 s each on 16 vCPUs (AMD EPYC)."]}